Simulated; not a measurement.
{"formula": "Cu(O2)(SeO3)", "space_group": "P2_12_12_1", "property": "a calculation that gave no result", "of": {"calculation": "a fit to the energies of spin orders", "settings": {"transition": "Néel"}}, "method": {"name": "a fit to the energies of spin orders, for the crystal as relaxed in r²SCAN", "program": "The DFT code for the ground state"}, "notes": ["The remaining notes are on the crystal's structure and ground state.", "r²SCAN can choose the wrong magnetic order, or give one to a crystal that really has none."], "caution": "The crystal's structure or ground state is in some doubt; see the notes after the results.", "structure": {"cell": {"a": 5.232, "b": 7.268, "c": 10.704}, "sites": [["Cu", "4a", 0.2571, 0.0343, 0.4028], ["Se", "4a", 0.0924, 0.1852, 0.1383], ["O", "4a", 0.0202, 0.0938, 0.2815], ["O", "4a", 0.0608, 0.7218, 0.9042], ["O", "4a", 0.0805, 0.6098, 0.8194], ["O", "4a", 0.0643, 0.9881, 0.0514], ["O", "4a", 0.2001, 0.7774, 0.3968]], "relaxed_in": "r²SCAN", "starting_structure": "a calculated one from the Alexandria database"}, "ground_state": {"method": "r²SCAN", "program": "dft", "energy_above_hull_meV_per_atom": 123, "magnetic_order": "antiferromagnetic"}, "notes_on_the_results": {"notes": ["The calculation in r²SCAN gave no ordering temperature. The couplings were to be fitted to the energies of collinear orders. 15 runs were made, in cells of up to 56 atoms, of which 15 are left out, for moments that changed their sizes or directions. That leaves too few to fix the couplings, so there are no values. Spins that turn over or change size with their order don't follow a Heisenberg model.", "The remaining notes are on the crystal's structure and ground state.", "Another structure of this formula, one from the Materials Project in space group P2_1/c, lies 39 meV per atom below the crystal.", "Without a U, the gap in r²SCAN of a compound with moments on an open d shell can be several times too narrow."]}, "run_times": {"this_calculation": ["r²SCAN single point, 15 runs (spin-polarised): from 19 s (28 atoms, 36 k-points) to 43 s (56 atoms, 16 k-points) on 16 vCPUs (AMD EPYC), summing to 7.1 min."]}}